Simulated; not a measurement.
{"formula": "P3N5", "space_group": "Imm2", "property": "spin–orbit splittings at the band edges", "method": {"name": "r²SCAN with spin–orbit coupling", "program": "dft", "known_error": "In our tests on 11 semiconductors with no atom heavier than tellurium, r²SCAN's split-off energies were typically 5% under the measured ones (in Carrier and Wei, arXiv:cond-mat/0403409), while its gaps are usually too narrow, and its spin splittings have had only one test against measurement (Sakano et al., arXiv:1205.3005)."}, "notes": ["The bands, and so the gap, were made self-consistent with spin–orbit coupling, with no atom moved.", "Coordinates of k are in the reciprocal axes of the conventional cell.", "The remaining notes are on the crystal's structure and ground state.", "The measured crystal that matches it was made under high pressure, and may be only metastable at normal pressure.", "A real form can lie above another if it is made at high pressure or temperature. DFT can also misrank two forms, as r²SCAN puts rutile above anatase, and hcp Co above bcc.", "The gap in r²SCAN is typically 20 to 30% too narrow, by our tests."], "structure": {"cell": {"a": 2.616, "b": 12.933, "c": 4.433}, "sites": [["P", "2a", 0, 0, 0], ["P", "4d", 0, 0.3176, 0.1532], ["N", "2b", 0, 0.5, 0.6971], ["N", "4d", 0, 0.1039, 0.7769], ["N", "4d", 0, 0.2249, 0.427]], "relaxed_in": "r²SCAN", "starting_structure": "a measured one from the Crystallography Open Database"}, "values": {"r²SCAN_gap_without_the_coupling_eV": 3.22, "r²SCAN_gap_with_the_coupling_eV": 3.22, "valence_top_at": "near k = (0.15, 1, 0.01)", "conduction_bottom_at": "near k = (0.46, 0.98, 0.4)", "valence_spin_splitting_meV": 2, "conduction_spin_splitting_meV": 1}, "measured": ["Measured on P3N5 (amorphous): optical gap 5.1 eV (film, approximate value)."], "ground_state": {"method": "r²SCAN", "program": "dft", "energy_above_hull_meV_per_atom": 88, "magnetic_order": "none"}, "notes_on_the_results": {"notes": ["Without the coupling, neither edge is a threefold level that lies clear of the other bands, so no split-off energy is given.", "Spins at the valence edge: the band's two branches lie 2.3 meV apart. The edge is a valley away from the k-points at which time reversal makes them meet, so it has no linear coefficient.", "Spins at the conduction edge: the band's two branches lie within 1 meV of each other. The edge lies 0.172 Å⁻¹ from the zone-boundary point k = (0.5, 0, 0.5), where time reversal makes them meet, and 24 meV lower than the band there. That is more than the splitting, so the edge has been moved by something else, and no linear coefficient describes it.", "The remaining notes are on the crystal's structure and ground state.", "The crystal lies 88 meV per atom above another structure of this formula, one from the Materials Project in space group C2/c."]}, "run_times": {"this_property": ["r²SCAN+SOC single point with band energies (8 atoms, 135 k-points, with a search for the band edges over many further k-points): 8 s on 16 vCPUs (AMD EPYC)."]}}